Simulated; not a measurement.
{"material": "amorphous Al₇₀Si₃₀ oxynitride with 39% N", "family": "silicate glasses and oxynitrides", "design": {"base": "Al", "second": "Si", "second_percent": 30, "third": null, "third_percent": 0, "fourth": null, "fourth_percent": 0, "nitrogen": 39}, "nominal_atomic_percent": {"Al": 29.4, "N": 22.62, "O": 35.38, "Si": 12.6}, "method": "One cell of this glass, which learned potentials quenched from the melt and DFT then relaxed. One cell's values scatter about the glass's. Springs kept the hot anions from pairing. So fast a quench leaves more disorder than a real glass has, and the composition may really crystallise or unmix. VASP then calculated the cells in r²SCAN+rVV10 at one k-point, without spin. A cell counts as relaxed if no force is over 0.15 eV/Å. A learned potential proposes how the ions follow a strain or a field, and directions in which it slides are pinned. That can leave one cell's modulus a fifth too high. The moduli are Voigt's averages, an upper bound. Neighbours are counted within 1.32 times the cation's usual distance to its three nearest anions, and their means are over the cations. The mean bond length averages each kind of bond's median. The formation energy is from the elements' crystals and molecules, whose runs had their own cutoff and k-meshes, with no correction. The electrons' responses are plain r²SCAN's. The spectrum is of independent electrons on a finer mesh, with the empty bands raised by HSE06's shift. Tauc's line is fitted where α is 30,000 to 200,000 per cm, and no gap is given where it ends well below the cells' lowest transitions. The index is at 633 nm, from ε∞ in a finite field, with that spectrum's dispersion.", "check_against_measurements": {"summary": "Against measurements on dense films and bulk glasses of oxides and oxynitrides, this method's mean error, and its root-mean-square error in a change, were: density 1% low and 5% (45 cases); Young's modulus 18% low and 21% (29 cases); index 1% high and 3% (34 cases); dielectric constant κ 3% low and 37% (76 cases); Tauc gap 13% low and 23% (31 cases, and 1 with no value). Over amorphous materials of all sorts, they were 1% high and 2% for 50 bond lengths, and 1% high and 13% for 53 coordination numbers. No formation energy or thermal conductivity was compared.", "properties": {"density": {"bar": "met", "least_change_taken_as_resolved": "12%"}, "Young's modulus": {"bar": "missed, with an error in a change of 21% (23% among films), against a bar of 11% and 64% for predicting no change", "least_change_taken_as_resolved": "26%"}, "refractive index": {"bar": "missed, with an error in a change of 4.1% among films, against a bar of 3.5% and 19% for predicting no change", "least_change_taken_as_resolved": "7%"}, "dielectric constant κ": {"bar": "missed, with an error in a change of 37% (45% among films), against a bar of 15% and 90% for predicting no change", "least_change_taken_as_resolved": "57%"}, "Tauc gap": {"bar": "missed, with an error in a change of 23%, against a bar of 9% and 39% for predicting no change", "least_change_taken_as_resolved": "26%"}, "mean bond length": {"bar": "missed, with an error in a change of 2.7% among films, against a bar of 2% and 22% for predicting no change", "least_change_taken_as_resolved": "4%"}, "mean coordination number": {"bar": "missed, with an error in a change of 13% (15% among films), against a bar of 10% and 69% for predicting no change", "least_change_taken_as_resolved": "17%"}}}, "atoms_in_the_cell": {"Al": 29, "N": 23, "O": 35, "Si": 13}, "density_g_per_cm3": 3.084, "youngs_modulus_gpa": 182.676, "mean_coordination": 4.238, "mean_bond_length_angstrom": 1.796, "formation_energy_ev_per_atom": -2.333, "static_dielectric_constant": 9.095, "refractive_index": 1.824, "tauc_gap_ev": 4.876, "bulk_modulus_gpa": 133.013, "shear_modulus_gpa": 71.857, "electronic_dielectric_constant": 3.255, "hse06_gap_between_levels_at_gamma_ev": 4.256, "failures": [], "structure_from_the_learned_potential": {"cubic_cell_side_angstrom": 10.3, "positions_angstrom": {"Al": [[9.582, 5.314, 4.783], [0.77, 7.703, 8.661], [6.953, 7.16, 5.556], [6.313, 4.116, 8.187], [2.067, 5.764, 6.158], [0.946, 2.023, 1.609], [7.495, 3.994, 5.59], [2.597, 10.203, 7.945], [7.933, 9.736, 5.548], [8.609, 4.121, 2.489], [7.238, 1.373, 2.689], [1.388, 9.947, 0.346], [6.364, 1.636, 7.212], [7.966, 8.429, 8.424], [2.695, 6.977, 0.912], [2.078, 8.969, 3.007], [7.912, 7.463, 2.841], [9.979, 0.23, 8.057], [9.466, 5.607, 7.775], [0.642, 9.995, 5.393], [3.747, 1.268, 1.971], [3.553, 2.771, 6.866], [1.803, 5.048, 8.799], [2.948, 2.361, 9.812], [0.701, 3.088, 6.604], [4.97, 0.522, 4.729], [7.704, 0.797, 9.844], [3.132, 4.135, 1.716], [9.983, 2.972, 9.393]], "N": [[0.512, 9.164, 3.826], [8.718, 0.739, 3.652], [3.199, 7.502, 3.239], [0.848, 1.837, 4.949], [5.703, 6.499, 4.326], [1.006, 5.919, 4.614], [4.427, 6.661, 0.29], [9.492, 9.973, 6.44], [0.21, 0.387, 1.475], [4.133, 9.206, 7.902], [6.094, 4.311, 10.18], [4.813, 4.487, 2.378], [3.191, 4.266, 9.986], [2.499, 2.601, 2.592], [1.132, 9.546, 8.846], [7.138, 3.046, 2.173], [2.257, 4.086, 7.068], [6.341, 0.549, 8.653], [4.71, 9.001, 4.993], [5.918, 8.227, 2.212], [3.695, 1.799, 5.286], [5.409, 0.668, 2.888], [8.774, 3.558, 4.409]], "O": [[1.159, 2.674, 0.006], [9.896, 4.45, 6.449], [7.195, 0.285, 1.171], [6.408, 8.255, 9.501], [8.014, 5.778, 5.919], [0.097, 4.598, 8.947], [3.399, 5.057, 4.42], [2.818, 0.282, 3.306], [8.74, 9.857, 9.142], [2.907, 1.614, 8.19], [8.483, 2.286, 9.774], [7.176, 8.38, 6.85], [5.863, 3.959, 4.983], [7.235, 6.533, 0.817], [5.088, 5.426, 8.14], [2.243, 9.593, 6.253], [2.747, 0.827, 0.504], [0.103, 1.984, 7.892], [4.644, 2.343, 0.814], [2.039, 8.584, 1.242], [8.634, 5.856, 3.225], [8.848, 8.635, 2.008], [0.965, 6.437, 7.425], [5.11, 2.84, 7.643], [4.848, 9.708, 0.338], [1.761, 6.67, 9.73], [9.305, 7.302, 8.566], [7.829, 5.217, 8.642], [7.747, 8.309, 4.436], [6.539, 0.721, 5.678], [8.881, 4.614, 0.785], [7.415, 3.111, 7.115], [2.112, 5.572, 2.009], [3.27, 7.06, 6.304], [10.062, 2.924, 2.526]], "Si": [[5.031, 4.94, 4.016], [9.711, 9.822, 2.7], [9.663, 2.189, 3.998], [5.755, 3.478, 1.39], [2.44, 1.783, 4.151], [4.612, 5.226, 9.672], [7.643, 5.15, 10.275], [5.814, 9.855, 1.671], [4.812, 7.813, 3.735], [3.697, 8.585, 6.325], [2.31, 6.055, 3.613], [5.862, 7.415, 0.629], [5.343, 9.577, 9.009]]}}, "structure_relaxed_by_dft": {"cubic_cell_side_angstrom": 10.3, "positions_angstrom": {"Al": [[9.581, 5.304, 4.786], [0.76, 7.695, 8.656], [6.959, 7.158, 5.556], [6.32, 4.122, 8.186], [2.065, 5.758, 6.149], [0.947, 2.026, 1.613], [7.489, 3.992, 5.594], [2.596, 10.206, 7.958], [7.937, 9.741, 5.529], [8.61, 4.114, 2.492], [7.234, 1.369, 2.689], [1.382, 9.94, 0.346], [6.371, 1.636, 7.215], [7.964, 8.432, 8.416], [2.691, 6.983, 0.91], [2.084, 8.971, 3.007], [7.918, 7.45, 2.834], [9.974, 0.229, 8.06], [9.466, 5.602, 7.765], [0.645, 9.997, 5.4], [3.745, 1.256, 1.956], [3.563, 2.774, 6.866], [1.805, 5.056, 8.793], [2.96, 2.366, 9.814], [0.707, 3.083, 6.613], [4.966, 0.523, 4.729], [7.712, 0.796, 9.847], [3.126, 4.138, 1.71], [9.99, 2.977, 9.4]], "N": [[0.517, 9.174, 3.826], [8.706, 0.728, 3.661], [3.204, 7.499, 3.224], [0.847, 1.831, 4.954], [5.702, 6.498, 4.334], [1.0, 5.909, 4.604], [4.425, 6.674, 0.291], [9.488, 9.969, 6.442], [0.206, 0.393, 1.477], [4.131, 9.2, 7.906], [6.094, 4.321, 10.183], [4.807, 4.485, 2.384], [3.198, 4.274, 9.977], [2.501, 2.602, 2.595], [1.128, 9.54, 8.849], [7.139, 3.039, 2.159], [2.267, 4.089, 7.067], [6.342, 0.551, 8.659], [4.697, 9.006, 4.994], [5.921, 8.223, 2.219], [3.696, 1.802, 5.283], [5.406, 0.667, 2.884], [8.76, 3.55, 4.405]], "O": [[1.169, 2.687, 0.015], [9.901, 4.439, 6.442], [7.203, 0.284, 1.172], [6.413, 8.26, 9.505], [8.018, 5.773, 5.925], [0.101, 4.596, 8.938], [3.391, 5.065, 4.421], [2.827, 0.284, 3.297], [8.742, 9.853, 9.148], [2.917, 1.618, 8.188], [8.486, 2.289, 9.766], [7.169, 8.377, 6.848], [5.857, 3.96, 4.99], [7.24, 6.533, 0.822], [5.1, 5.442, 8.137], [2.242, 9.604, 6.263], [2.735, 0.828, 0.497], [0.115, 1.98, 7.904], [4.626, 2.358, 0.814], [2.034, 8.585, 1.245], [8.629, 5.846, 3.233], [8.86, 8.62, 2.003], [0.959, 6.427, 7.42], [5.118, 2.844, 7.645], [4.851, 9.712, 0.344], [1.765, 6.67, 9.722], [9.295, 7.294, 8.559], [7.836, 5.208, 8.643], [7.731, 8.312, 4.425], [6.535, 0.718, 5.68], [8.893, 4.615, 0.793], [7.423, 3.109, 7.116], [2.11, 5.576, 1.998], [3.253, 7.063, 6.298], [10.063, 2.915, 2.535]], "Si": [[5.025, 4.945, 4.02], [9.712, 9.819, 2.698], [9.653, 2.182, 4.007], [5.754, 3.486, 1.392], [2.443, 1.787, 4.151], [4.611, 5.243, 9.669], [7.651, 5.148, 10.279], [5.821, 9.85, 1.674], [4.809, 7.812, 3.746], [3.694, 8.586, 6.328], [2.305, 6.058, 3.604], [5.866, 7.42, 0.634], [5.343, 9.58, 9.009]]}}, "run_times": ["melt and quench on the learned potential PET-MAD-S 1.6 (with VASP's single points, to correct its pressure), 6 runs (100 atoms): 4,675 to 6,762 s each on 4 vCPUs (AMD EPYC).", "r²SCAN+rVV10 relaxation in VASP, 6 runs (100 atoms): 251 to 375 s each on 16 vCPUs (AMD EPYC).", "r²SCAN response to a field in VASP, 4 runs (100 atoms): 393 to 906 s each on 16 vCPUs (AMD EPYC, Intel Xeon).", "r²SCAN+rVV10 force constants in VASP, 4 runs (100 atoms): 500 to 599 s each on 16 vCPUs (AMD EPYC).", "r²SCAN+rVV10 elastic constants in VASP, 6 runs (100 atoms): 386 to 773 s each on 16 vCPUs (AMD EPYC, Intel Xeon).", "HSE06 levels in VASP, 4 runs (100 atoms): 74 to 135 s each on 16 vCPUs (AMD EPYC, Intel Xeon).", "r²SCAN optical spectrum in VASP, 4 runs (100 atoms): 216 to 499 s each on 16 vCPUs (AMD EPYC, Intel Xeon)."]}